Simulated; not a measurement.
{"formula": "Cr2Ni9Cu", "space_group": "P4/mmm", "property": "magnetic ground state among collinear orders", "method": {"name": "r²SCAN", "program": "dft", "known_error": "On metals of V to Ni other than oxides and halides in our tests, it told rightly whether a magnet has a net moment or is an antiferromagnet in 82 of 96, made strong magnets' net moments 14% too large on average, and gave moments to 13 of 22 that have no magnetic order. Its competing phases and elements may have used any of our builds. Put on one zero, their energies agreed within 0.13 meV per atom in nine of ten, but about one magnetic run in fifty ended in another state."}, "notes": ["The moments are spins alone, and a site's is that within a sphere whose radius is about 0.4 of its atom's shortest bond.", "A label such as Ni1 counts that element's sites, in the structure's order.", "Moments that are too large can reverse the polarisation's sign, as they do in iron.", "r²SCAN puts the magnetic metals Cr, Fe and Co too low in energy beside many of their compounds, so one that has been made can seem unstable, most of all where that element is among its competing phases.", "In our tests r²SCAN made most magnetic metals' net moments too large, a few by over half. A weak moment can be several times too large, and even a large one may not be real."], "caution": "Some of these results are doubtful; see the notes after them.", "values": {"magnetic_order": "ferrimagnetic", "kind_of_order_is_decided_in_this_method": true, "net_moment_μB_per_formula_unit": 3.23, "magnetisation_T": 0.29, "site_moments_μB": {"Cr": [2.6, -2.63], "Ni1": 0.63, "Ni2": 0.24, "Ni3": 0.32, "Ni4": 0.46, "Cu": 0.04}, "spin_polarisation_at_fermi_level_percent": -42, "list_of_orders": [{"order": "spins opposed in all of the Cr–Cr pairs at 3.51 Å, all at 3.57 Å, none at 7.00 Å and none at 7.03 Å", "energy_meV_per_magnetic_atom": -22}, {"order": "the ground state's order (spins opposed in all of the Cr–Cr pairs at 3.51 Å, all at 3.57 Å, all at 7.00 Å and none at 7.03 Å)", "energy_meV_per_magnetic_atom": -20}, {"order": "parallel spins on Cr with Ni1 and Ni4 opposed", "energy_meV_per_magnetic_atom": -16.6}, {"order": "spins opposed in none of the Cr–Cr pairs at 3.51 Å, none at 3.57 Å, all at 7.00 Å and none at 7.03 Å", "energy_meV_per_magnetic_atom": -14.3}, {"order": "parallel spins", "energy_meV_per_magnetic_atom": 0}]}, "structure": {"cell": {"a": 3.522, "c": 10.567}, "sites": [["Cr", "2g", 0, 0, 0.3313], ["Ni", "1c", 0.5, 0.5, 0], ["Ni", "2e", 0, 0.5, 0.5], ["Ni", "2h", 0.5, 0.5, 0.3322], ["Ni", "4i", 0, 0.5, 0.1649], ["Cu", "1a", 0, 0, 0]], "relaxed_in": "r²SCAN", "starting_structure": "a calculated one from the Alexandria database"}, "ground_state": {"method": "r²SCAN", "program": "dft", "energy_above_hull_meV_per_atom": 34}, "notes_on_the_results": {"notes": ["By their coarse meshes of k-points, the list's energies can be several meV off.", "The polarisation is averaged over about 0.1 eV, and is negative since it favours the minority spin.", "Spins are opposed in all of the Cr–Cr pairs at 3.52 Å and in none of the Ni1–Ni1 pairs at 3.52 Å.", "This is the lowest state found from 14 collinear starts. The list's distances and energies, per magnetic atom, are from rougher runs with fewer k-points, on the structure relaxed from parallel spins. With the two compared states relaxed and with the full k-points, this state lies 8.7 meV per magnetic atom below the state whose large Cr spins are parallel. The order that is lowest in the list ends 1.8 meV per magnetic atom above this one. The list leaves out further states, from +11.3 up. The atoms that count as magnetic here are all of the Cr and 1/9 of the Ni.", "In its magnetic order, a distortion shifts atoms by up to 0.02 Å, which is averaged out in the structure that is given."]}}